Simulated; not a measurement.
{"formula": "C8H4F3NO3", "space_group": "Pnma", "property": "Bader charges", "method": {"name": "r²SCAN+rVV10, with Bader's analysis of the density", "program": "our DFT code", "known_error": "In our tests on over 100 crystals, our DFT code's and VASP's mean charges of an element differed by 0.01 e in the median, and by about 0.3 e at most, in perchlorates, where our DFT code's match a calculation with all the electrons."}, "notes": ["Sites are numbered by element in the order of the structure's list, and are given only where an element's atoms differ by 0.05 e or more.", "A Bader charge is not an oxidation state: in a salt it's usually smaller, and in an alloy it also counts how the atoms share the space.", "Our own script averages the atoms' charges, and gives any maximum of the density on a bond between two like atoms of a non-metal or metalloid to those atoms.", "The remaining notes are on the crystal's structure and ground state.", "In a crystal of molecules, the gap in r²SCAN+rVV10 was typically 35 to 45% narrower than by G₀W₀ in our tests."], "structure": {"cell": {"a": 11.693, "b": 6.349, "c": 10.602}, "sites": [["C", "4c", 0.0139, 0.25, 0.0971], ["C", "4c", 0.0435, 0.25, 0.9704], ["C", "4c", 0.3126, 0.25, 0.4579], ["C", "4c", 0.345, 0.25, 0.5832], ["C", "4c", 0.3626, 0.25, 0.2335], ["C", "4c", 0.3986, 0.25, 0.3665], ["C", "4c", 0.4564, 0.25, 0.1295], ["C", "4c", 0.459, 0.25, 0.6214], ["H", "4c", 0.0812, 0.25, 0.1668], ["H", "4c", 0.1327, 0.25, 0.9425], ["H", "4c", 0.2234, 0.25, 0.431], ["H", "4c", 0.4802, 0.25, 0.7207], ["O", "4c", 0.1554, 0.25, 0.6456], ["O", "4c", 0.2637, 0.25, 0.1996], ["O", "4c", 0.2857, 0.25, 0.7907], ["N", "4c", 0.2556, 0.25, 0.6802], ["F", "4c", 0.4089, 0.25, 0.0163], ["F", "8d", 0.0241, 0.0794, 0.3605]], "relaxed_in": "r²SCAN+rVV10", "starting_structure": "a measured one from the Crystallography Open Database"}, "values": {"mean_charges_e": {"C": 0.4, "H": 0.14, "O": -0.7, "N": 0.38, "F": -0.67}, "charges_of_unlike_sites_e": {"C1": -0.04, "C2": 0.01, "C3": 0.03, "C4": 0.22, "C5": 1.07, "C6": -0.01, "C7": 1.9, "C8": 0.0, "O1": -0.49, "O2": -1.15, "O3": -0.46}, "mean_basin_volumes_Å3": {"C": 8.9, "H": 5.4, "O": 17.2, "N": 7.2, "F": 14.5}}, "ground_state": {"method": "r²SCAN+rVV10", "program": "our DFT code", "energy_above_hull_meV_per_atom": 431, "magnetic_order": "none"}, "notes_on_the_results": {"notes": ["The remaining notes are on the crystal's structure and ground state.", "Its volume ends 8% smaller than in the measured structure from which it began. The calculation leaves out thermal and zero-point expansion."]}, "run_times": {"this_property": ["Our DFT code, r²SCAN+rVV10 single point with Bader charges (76 atoms, 54 k-points): 71 s on 16 vCPUs (Intel Xeon)."]}}